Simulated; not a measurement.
{"formula": "ZrRu2", "space_group": "Fd-3m", "property": "Mössbauer parameters", "of": {"nucleus": "99Ru"}, "method": {"name": "r²SCAN", "program": "dft", "known_error": "In our tests its isomer shifts missed 11 measured ones by 0.06 mm/s on average, of a range of 1.9."}, "notes": ["The parameters are for atoms at rest. Velocities are for the γ ray of 89.4 keV. The coupling is eQVzz, for the excited level's tabulated quadrupole moment Q of +231 mb (Stone, IAEA, INDC(NDS)-0833, 2021).", "The hyperfine field rests on the calculated magnetic order, leaves out its orbital and dipolar parts, which can be as large, and isn't given as a value. In our tests on two oxides, with parallel spins, it was 0.9 and 2.9 times the measured one.", "The isomer shift is against Ru metal, from the density at the nucleus by a straight line that is fitted to the measured shifts of 11 sites. Four of those are complex ions, which we calculated in salts of our own choice. We haven't compared this nucleus's calculated couplings with measured ones.", "The gradients are those of the magnetic state, whose order, uneven filling of the orbitals or slight distortion can give a site a gradient or an asymmetry that the structure's symmetry forbids.", "A range runs over a site's atoms, which the magnetic state makes differ."], "caution": "The crystal's structure or ground state is in some doubt; see the notes after the results.", "structure": {"origin_choice": 2, "cell": {"a": 7.326}, "sites": [["Zr", "8a", 0.125, 0.125, 0.125], ["Ru", "16d", 0.5, 0.5, 0.5]], "relaxed_in": "r²SCAN", "starting_structure": "a calculated one from the Open Quantum Materials Database"}, "values": {"sites": {"Ru": {"isomer_shift_mm_per_s": 0.17, "quadrupole_coupling_mm_per_s": {"from": -0.36, "to": -0.33}, "Vzz_1e21_V_per_m2": {"from": -4.66, "to": -4.31}, "asymmetry": {"from": 0.0, "to": 0.03}, "Vzz_axis": "along ⟨111⟩", "contact_hyperfine_field_T": null}}}, "ground_state": {"method": "r²SCAN", "program": "dft", "energy_above_hull_meV_per_atom": 114, "magnetic_order": "antiferromagnetic", "kind_of_order_is_decided_in_this_method": false}, "notes_on_the_results": {"notes": ["At Ru the calculation gives a contact hyperfine field of size 0.0 to 5.2 T.", "By Löwdin's projections, Ru's d orbitals hold 7.28 electrons, and dxy + dx²−y² − (dxz + dyz)/2 − dz² is +0.13, with z along the axis of Vzz. These counts move charge from anions to cations, so they compare only between sites with like neighbours, and to about 0.03 electron. A positive imbalance makes Vzz more positive, but uneven p orbitals, which aren't counted, often outweigh it.", "The remaining notes are on the crystal's structure and ground state.", "Another structure of this formula, a measured one (COD 1539261) in space group P6_3/mmc, lies 34 meV per atom below the crystal.", "The magnetic order is undecided, since the lowest states are too close to rank with confidence. DFT often gives a metal weak moments that the real one lacks, so this one's may not be real.", "In its magnetic order, a distortion strains the crystal by up to 0.2%, which is averaged out in the structure that is given."]}, "run_times": {"this_property": ["r²SCAN single point with electric field gradients, 2 runs (12 atoms, spin-polarised): 24 s (500 k-points) and 39 s (864 k-points) on 16 vCPUs (Intel Xeon).", "r²SCAN single point (12 atoms, 512 k-points, spin-polarised): 28 s on 16 vCPUs (Intel Xeon).", "Together these used 24 vCPU-minutes."]}}